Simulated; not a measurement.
{"material": "amorphous SiO₂/largely crystalline HfO₂ with an oxide layer of 50% Cs and 50% Gd", "family": "dipole layers between amorphous silica and largely crystalline hafnia", "design": {"dopant": "Gd", "codopant": "Cs", "share": 50}, "added_cations_1e14_per_cm2": {"Cs": 3.63, "Gd": 3.63}, "method": "Learned potentials made this structure. NEP89 quenched the two films, and PET-MAD relaxed them, and then, with every mass set to 25 u, melted the middle of the stack at 5000 K, held it at 3200 K for 4.5 ps, cooled it to 1400 K in 9 ps and then to 100 K, and relaxed it. r²SCAN in VASP at 420 eV (PAW, Γ point, dipole correction) then relaxed it for up to 12 steps, towards 0.12 eV/Å. Atoms tagged 0 stayed where the potentials put them, and those tagged 2 moved as one body. A threshold shift is the vacuum step of a blank, which is the same stack with a layer of HfO₂, less this stack's. The learned potential is poor for open 4f shells, so it melted Y in place of Gd, and only the DFT relaxation tells the two apart. There Gd is trivalent, with its 4f electrons held in the core, so their levels are left out of the gap. Our DFT code has no PAW file of Eu, Gd or Yb with 4f in the core, so VASP calculated these cells. The undoped ones are our DFT code's.", "check_against_measurements": "This method missed its check: for six elements, differences between mean shifts were 0.32 V off, where 0.25 was allowed and predicting no change gives 0.44. That supports a large change's direction, and not its size. The other quantities are unchecked. No measured shift was compared for Cs. Measured with Gd alone, in other stacks: about −0.35 V from a cap of unknown dose, though +0.11 V without the gate's silicon overlayer (Caraveo-Frescas et al., Applied Physics Letters, 2012).", "limits": "There is no silicon channel, gate metal or fixed charge, and the layer was put at the interface by hand. The potentials have no explicit long-range electrostatics. PET-MAD's energies favour large dipoles more than r²SCAN's do, so it probably exaggerates differences between layers. The slab's free faces can set its gap. The melt's height is fixed by an assumed volume for each oxide, which the added thickness mostly repeats.", "note": "This is one small glass. Its step scatters from glass to glass by 0.6 to 1.2 V, depending on the layer, so only the mean of many is a prediction. A state's shares are of its weight inside VASP's PAW spheres, and another division would give other shares.", "zero_of_the_shifts": "The blank only adds HfO₂ to HfO₂, which should shift nothing, yet its vacuum step lies 0.26 ± 0.05 V from that of the stack with no layer, for an unknown cause. So the zero of these shifts is unsure by about that much, and those from the blank were mostly more negative than the measured ones.", "threshold_shift_of_all_cells_V": {"mean": -1.103, "standard_error": 0.09, "cells": 126, "mean_from_the_stack_with_no_layer": -0.842}, "r2SCAN": {"vacuum_step_hafnia_less_silica_eV": -0.872, "slab_gap_eV": 4.136, "highest_filled_state_shares": {"O": 0.94, "Si": 0.0, "Hf": 0.06, "Gd": 0.0, "Cs": 0.0}, "lowest_empty_state_shares": {"O": 0.3, "Si": 0.08, "Hf": 0.1, "Gd": 0.36, "Cs": 0.16}, "threshold_shift_V": -0.773, "largest_force_left_eV_per_angstrom": 0.108, "dopants": {"Cs": {"effective_coordination_number": 4.72, "oxygen_bond_angstrom": 3.041, "share_of_its_oxygens_on_Si": 0.36, "share_of_its_oxygens_on_Hf": 0.64}, "Gd": {"effective_coordination_number": 5.14, "oxygen_bond_angstrom": 2.259, "share_of_its_oxygens_on_Si": 0.25, "share_of_its_oxygens_on_Hf": 0.69}}, "Si_O_Si_bridges": 46, "oxygens_on_one_Si": 4, "O_O_bonds": 0}, "structure_from_the_learned_potentials": {"cell_angstrom": [10.5, 10.5, 30.0], "elements": "O Si Si O O Si Si O O Si O O Si O O O O O Si O O O O O O O O O Si O O Si O O O Si Si O O O Si O O O Si O O Si O O Si Si Si O Si O O O O Si O O Si Si Si O Si Si O O O O O O Hf O Hf Hf O O O O Hf Hf O Hf O O O O O O Hf Hf O O Hf Hf O O Hf O O Hf Hf O O O O Hf Hf O O Hf O O Hf O O O O O Hf O O Hf O Hf O Hf O O O O Hf O O O Hf O O O O Hf Gd O Gd O Gd O Cs Gd Cs Cs O O O O O Cs", "tags": "0111010000010110100011110101010100000000111101111010001110010101110110011122112221212211122212112211221222211112112111221212121112222212112211211111111111111111", "positions_angstrom": [[0.079, 10.281, 7.708], [8.919, 4.194, 11.243], [6.527, 5.805, 10.691], [1.172, 3.547, 9.897], [1.404, 2.57, 7.504], [6.927, 3.38, 9.141], [5.028, 10.358, 7.072], [2.867, 2.865, 5.394], [10.083, 4.404, 7.728], [9.795, 4.608, 6.116], [2.537, 8.238, 8.476], [8.45, 3.624, 9.766], [1.362, 2.436, 5.883], [0.406, 7.392, 12.788], [1.584, 1.182, 11.201], [9.0, 10.304, 5.549], [7.166, 7.064, 9.916], [5.268, 10.115, 8.651], [1.043, 3.939, 8.304], [8.203, 4.44, 5.765], [8.65, 9.128, 9.151], [5.246, 6.214, 11.639], [1.619, 3.35, 12.634], [0.887, 9.335, 10.056], [4.459, 1.349, 6.769], [10.473, 9.977, 12.444], [0.972, 0.906, 5.492], [4.148, 8.306, 10.564], [0.024, 10.211, 6.07], [10.25, 5.135, 11.638], [4.045, 9.175, 6.539], [4.934, 2.006, 11.079], [6.815, 3.069, 7.548], [0.403, 8.743, 5.549], [2.076, 5.134, 7.909], [9.358, 0.05, 8.76], [3.682, 5.298, 8.131], [0.218, 3.483, 5.356], [10.279, 6.094, 5.666], [7.656, 1.917, 5.429], [3.86, 6.722, 10.907], [8.99, 8.577, 14.276], [7.583, 5.083, 11.7], [3.555, 2.847, 10.814], [0.621, 7.326, 6.289], [3.745, 5.704, 9.682], [5.54, 2.386, 12.513], [5.06, 9.653, 10.213], [6.556, 9.414, 10.789], [2.228, 7.192, 6.079], [9.693, 8.554, 12.89], [4.264, 2.882, 6.24], [7.805, 0.562, 6.294], [8.265, 0.832, 7.839], [0.444, 0.075, 11.014], [6.075, 2.242, 9.922], [6.171, 4.784, 9.486], [6.435, 10.212, 6.29], [4.238, 3.925, 7.497], [0.853, 6.383, 11.613], [4.31, 6.599, 7.378], [0.8, 6.812, 10.09], [3.308, 7.849, 7.088], [1.952, 2.786, 11.16], [1.061, 8.042, 9.095], [9.764, 0.796, 10.121], [7.058, 3.302, 5.977], [7.804, 8.483, 10.365], [2.535, 6.38, 11.838], [5.545, 3.432, 5.36], [0.199, 7.421, 7.874], [8.981, 2.994, 12.29], [1.86, 7.56, 20.227], [8.856, 2.179, 14.88], [4.267, 3.761, 23.118], [0.385, 3.764, 24.593], [5.442, 9.148, 20.406], [3.4, 6.883, 18.986], [5.682, 5.516, 22.636], [3.153, 5.511, 22.83], [2.827, 0.26, 24.641], [7.499, 5.897, 19.834], [6.931, 2.01, 24.219], [0.74, 5.706, 20.57], [8.404, 5.511, 22.831], [6.932, 9.01, 24.219], [6.911, 3.527, 20.686], [5.686, 2.494, 18.455], [2.332, 5.125, 19.611], [8.076, 7.26, 24.643], [5.636, 3.764, 24.591], [5.68, 2.014, 22.633], [1.718, 4.461, 17.584], [1.682, 9.009, 24.22], [5.977, 5.618, 15.969], [10.157, 3.826, 20.979], [1.681, 5.51, 24.221], [4.268, 7.261, 23.12], [9.927, 9.019, 18.997], [10.138, 5.644, 18.895], [1.681, 2.01, 24.219], [0.386, 0.264, 24.592], [4.391, 3.729, 21.014], [9.519, 3.761, 23.119], [9.518, 7.263, 23.119], [0.385, 7.266, 24.595], [0.431, 2.015, 22.635], [3.408, 3.747, 16.764], [9.678, 0.212, 21.005], [8.75, 7.27, 19.109], [5.739, 5.258, 20.562], [3.154, 9.01, 22.831], [6.098, 2.766, 15.631], [7.916, 5.646, 16.079], [8.077, 0.26, 24.641], [1.057, 2.913, 18.704], [8.362, 10.425, 19.318], [4.711, 7.158, 20.936], [2.826, 7.258, 24.643], [3.153, 2.013, 22.83], [9.839, 7.288, 20.997], [8.403, 9.012, 22.831], [5.306, 3.982, 17.147], [2.827, 3.76, 24.644], [2.439, 6.456, 17.34], [9.517, 0.262, 23.118], [4.375, 0.303, 20.998], [5.481, 2.061, 20.437], [7.919, 10.487, 17.416], [4.267, 0.262, 23.118], [5.635, 0.265, 24.592], [0.432, 5.516, 22.636], [8.404, 2.012, 22.829], [5.635, 7.264, 24.594], [0.696, 9.17, 20.566], [0.432, 9.014, 22.635], [1.599, 0.328, 20.084], [4.39, 8.657, 18.801], [6.932, 5.51, 24.22], [5.682, 9.014, 22.636], [9.14, 1.847, 19.035], [4.933, 5.456, 18.694], [8.077, 3.76, 24.643], [0.395, 1.908, 20.258], [10.34, 3.611, 14.072], [7.836, 4.141, 17.355], [8.588, 3.989, 19.424], [0.668, 4.337, 15.925], [7.201, 3.174, 13.684], [8.463, 7.213, 17.141], [3.476, 1.693, 14.493], [7.882, 1.98, 16.736], [3.317, 5.959, 14.584], [0.195, 9.393, 16.248], [7.283, 8.599, 19.628], [6.721, 0.44, 20.283], [4.477, 0.423, 11.019], [8.522, 4.898, 14.385], [8.747, 8.194, 11.613], [6.015, 8.797, 16.287]]}, "structure_after_r2SCAN": {"cell_angstrom": [10.5, 10.5, 30.0], "elements": "O Si Si O O Si Si O O Si O O Si O O O O O Si O O O O O O O O O Si O O Si O O O Si Si O O O Si O O O Si O O Si O O Si Si Si O Si O O O O Si O O Si Si Si O Si Si O O O O O O Hf O Hf Hf O O O O Hf Hf O Hf O O O O O O Hf Hf O O Hf Hf O O Hf O O Hf Hf O O O O Hf Hf O O Hf O O Hf O O O O O Hf O O Hf O Hf O Hf O O O O Hf O O O Hf O O O O Hf Gd O Gd O Gd O Cs Gd Cs Cs O O O O O Cs", "tags": "0111010000010110100011110101010100000000111101111010001110010101110110011122112221212211122212112211221222211112112111221212121112222212112211211111111111111111", "positions_angstrom": [[0.079, 10.281, 7.708], [9.077, 4.166, 11.229], [6.644, 5.742, 10.713], [1.242, 3.529, 9.877], [1.404, 2.57, 7.504], [7.014, 3.34, 9.147], [5.028, 10.358, 7.072], [2.867, 2.865, 5.394], [10.083, 4.404, 7.728], [9.795, 4.608, 6.116], [2.537, 8.238, 8.476], [8.542, 3.617, 9.754], [1.362, 2.436, 5.883], [0.507, 7.422, 12.76], [1.645, 1.169, 11.127], [9.0, 10.304, 5.549], [7.324, 6.972, 9.923], [5.268, 10.115, 8.651], [1.043, 3.939, 8.304], [8.203, 4.44, 5.765], [8.679, 9.111, 9.129], [5.351, 6.212, 11.61], [1.891, 3.349, 12.552], [0.876, 9.33, 10.048], [4.459, 1.349, 6.769], [10.528, 9.996, 12.441], [0.972, 0.906, 5.492], [4.201, 8.3, 10.558], [0.024, 10.211, 6.07], [10.381, 5.141, 11.603], [4.045, 9.175, 6.539], [5.076, 1.996, 11.094], [6.815, 3.069, 7.548], [0.403, 8.743, 5.549], [2.076, 5.134, 7.909], [9.358, 0.05, 8.76], [3.682, 5.298, 8.131], [0.218, 3.483, 5.356], [10.279, 6.094, 5.666], [7.656, 1.917, 5.429], [3.945, 6.711, 10.898], [9.116, 8.526, 14.286], [7.704, 5.016, 11.728], [3.69, 2.765, 10.667], [0.621, 7.326, 6.289], [3.79, 5.687, 9.681], [5.669, 2.484, 12.507], [5.12, 9.643, 10.217], [6.61, 9.325, 10.761], [2.228, 7.192, 6.079], [9.786, 8.556, 12.876], [4.264, 2.882, 6.24], [7.805, 0.562, 6.294], [8.265, 0.832, 7.839], [0.474, 0.089, 10.998], [6.225, 2.16, 9.929], [6.228, 4.716, 9.537], [6.435, 10.212, 6.29], [4.238, 3.925, 7.497], [0.97, 6.385, 11.615], [4.31, 6.599, 7.378], [0.91, 6.806, 10.09], [3.308, 7.849, 7.088], [2.102, 2.749, 11.077], [1.07, 8.04, 9.094], [9.768, 0.789, 10.123], [7.058, 3.302, 5.977], [7.88, 8.428, 10.351], [2.642, 6.382, 11.858], [5.545, 3.432, 5.36], [0.199, 7.421, 7.874], [9.231, 2.951, 12.242], [2.819, 7.557, 20.184], [9.219, 2.168, 14.829], [5.279, 3.751, 23.025], [1.397, 3.754, 24.499], [6.412, 9.131, 20.318], [4.325, 6.882, 18.927], [6.694, 5.506, 22.542], [4.165, 5.501, 22.737], [3.839, 0.25, 24.548], [8.488, 5.87, 19.78], [7.943, 2.0, 24.125], [1.698, 5.713, 20.511], [9.416, 5.501, 22.737], [7.944, 9.0, 24.126], [7.853, 3.484, 20.456], [6.401, 2.447, 18.356], [3.253, 5.125, 19.518], [9.088, 7.249, 24.549], [6.648, 3.754, 24.497], [6.692, 2.004, 22.54], [2.357, 4.612, 17.538], [2.694, 8.998, 24.127], [6.557, 5.561, 15.872], [11.089, 3.833, 20.904], [2.694, 5.5, 24.128], [5.28, 7.251, 23.026], [10.885, 8.976, 18.886], [11.149, 5.668, 18.768], [2.693, 2.0, 24.125], [1.398, 0.254, 24.499], [5.38, 3.733, 20.942], [10.531, 3.751, 23.025], [10.53, 7.252, 23.026], [1.397, 7.255, 24.501], [1.443, 2.005, 22.542], [4.039, 3.831, 16.761], [10.638, 0.175, 20.92], [9.683, 7.254, 19.046], [6.724, 5.242, 20.48], [4.166, 9.0, 22.737], [6.522, 2.674, 15.626], [8.488, 5.657, 16.017], [9.089, 0.25, 24.548], [1.807, 3.006, 18.628], [9.319, 10.377, 19.225], [5.682, 7.144, 20.853], [3.838, 7.248, 24.55], [4.165, 2.003, 22.736], [10.807, 7.273, 20.903], [9.415, 9.002, 22.737], [5.926, 3.986, 17.13], [3.84, 3.75, 24.551], [3.271, 6.544, 17.307], [10.529, 0.252, 23.024], [5.348, 0.277, 20.927], [6.407, 2.039, 20.348], [8.808, 10.383, 17.35], [5.279, 0.252, 23.024], [6.647, 0.255, 24.498], [1.445, 5.505, 22.543], [9.416, 2.002, 22.735], [6.647, 7.254, 24.501], [1.646, 9.17, 20.464], [1.444, 9.004, 22.541], [2.513, 0.348, 19.982], [5.356, 8.627, 18.722], [7.944, 5.5, 24.127], [6.694, 9.004, 22.542], [10.041, 1.779, 18.989], [5.843, 5.452, 18.65], [9.09, 3.75, 24.55], [1.295, 1.902, 20.182], [10.729, 3.572, 14.074], [8.481, 4.117, 17.23], [9.584, 3.966, 19.212], [1.286, 4.381, 15.872], [7.494, 3.183, 13.686], [9.253, 7.106, 17.108], [3.737, 1.761, 14.677], [8.329, 1.881, 16.744], [3.892, 5.932, 14.496], [0.818, 9.056, 16.0], [8.274, 8.568, 19.646], [7.627, 0.434, 20.063], [4.636, 0.399, 11.111], [8.986, 4.908, 14.306], [8.819, 8.21, 11.618], [6.774, 8.863, 16.019]]}, "run_times": ["melt and quench of 2 cells with the learned potential PET-MAD, 64 runs (160 atoms): 2,176 to 5,678 s each on 4 vCPUs (AMD EPYC, Intel Xeon).", "r²SCAN relaxation in VASP, 126 runs (160 atoms): 1,190 to 7,216 s each on 16 vCPUs (AMD EPYC, Intel Xeon).", "HSE06 single point in VASP, 4 runs (160 atoms): 1,273 to 1,780 s each on 16 vCPUs (AMD EPYC, Intel Xeon)."]}